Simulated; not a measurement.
{"formula": "CdIrF6", "space_group": "R-3", "property": "orbital make-up of the electronic states", "method": {"name": "r²SCAN, with Löwdin's projections of the states", "program": "our DFT code", "known_error": "In our tests on 61 crystals, our DFT code and VASP agreed within 0.05 eV on a centre and 1 point on a share nine times in ten, but another choice of orbitals often changes a share by 10 to 60% of itself, and typically moves a centre by 0.1 eV, or by 0.3 for an early metal's d and 0.7 for a metal's p."}, "notes": ["Our DFT code projects the states on free atoms' orbitals, made orthogonal by Löwdin's method, and our own script averages over energy, so counts and shares are approximate.", "A shell's centre is the mean energy of the middle 80% of its filled states, over all its element's atoms, and its marks are the means around their 10% and 90% points. Its count includes its share of the bonds, so a formally empty shell has one too.", "What a shell has below the lowest energy that is counted, as in the 2s bands of N, O and F, is left out, so its count can be short.", "In our tests against measurement (in arXiv:1505.05245 and arXiv:2007.11150), r²SCAN put the d states of Zn and Cd 1.6 to 3.2 eV too high.", "Energies are from the valence-band top, and states are counted down to −12 eV, or −17 for Cd 4d. A shell may have gaps between its marks, so its centre is a mean and needn't be a level. Weight in a distant band can pull a mark far out, and the centre too.", "The shares of the highest filled and the lowest empty state are means over any states that are degenerate with them. Those within 0.3 eV can differ, since a flatter band nearby can outweigh that state.", "The rest of the states lies in shells that aren't named, such as most elements' outer s, or in no orbital, as between the atoms. Most metals' empty p shells aren't projected on, so their neighbours' counts and shares take in part of that weight.", "These states are calculated without spin–orbit coupling, which would split Ir 5d.", "The remaining notes are on the crystal's structure and ground state.", "The magnetic orders were compared without spin–orbit coupling, which is strong on Ir, and can change which is lowest.", "r²SCAN can choose the wrong magnetic order, or give one to a crystal that really has none."], "caution": "The crystal's structure or ground state is in some doubt; see the notes after the results.", "values": {"filled_shells": {"Cd 4d": {"electrons_per_atom": 9.9, "centre_eV": -7.1, "lower_mark_eV": -8.2, "upper_mark_eV": -4.6}, "Ir 5d": {"electrons_per_atom": 6.4, "centre_eV": -3.24, "lower_mark_eV": -7.3, "upper_mark_eV": -0.1}, "F 2p": {"electrons_per_atom": 5.6, "centre_eV": -4.66, "lower_mark_eV": -7.2, "upper_mark_eV": -2.9}}, "shares_within_0.3_eV_of_the_valence_band_top_percent": {"Ir 5d": 67, "F 2p": 31, "the rest": 2}, "shares_within_0.3_eV_of_the_conduction_band_bottom_percent": {"Ir 5d": 71, "F 2p": 27, "the rest": 1}, "shares_of_the_highest_filled_state_percent": {"Ir 5d": 65, "F 2p": 33, "Cd 4d": 1, "the rest": 1}, "shares_of_the_lowest_empty_state_percent": {"Ir 5d": 73, "F 2p": 25, "the rest": 3}, "other_spins_edge_below_the_valence_band_top_eV": 0.29, "other_spins_edge_above_the_conduction_band_bottom_eV": 2.18, "top_and_bottom_have_opposite_spins": false}, "structure": {"cell": {"a": 5.143, "c": 14.626}, "sites": [["Cd", "3a", 0, 0, 0], ["Ir", "3b", 0, 0, 0.5], ["F", "18f", -0.0081, 0.3008, 0.5784]], "relaxed_in": "r²SCAN", "starting_structure": "a calculated one, made by putting other elements into a structure from the Materials Project or the Crystallography Open Database and relaxing it with the learned potential PET-OMat"}, "ground_state": {"method": "r²SCAN", "program": "our DFT code", "energy_above_hull_meV_per_atom": 0, "magnetic_order": "ferromagnetic", "kind_of_order_is_decided_in_this_method": false}, "notes_on_the_results": {"notes": ["The remaining notes are on the crystal's structure and ground state.", "The magnetic order is undecided, since the lowest states are too close to rank with confidence.", "The gap depends on the order: in r²SCAN and on the same k-points, another state, with opposed spins and no net moment, has a gap that is 0.09 eV wider.", "Without a U, the gap in r²SCAN of a compound with moments on an open d shell can be several times too narrow.", "Spin–orbit coupling takes the ground state's largest spin moment from 0.52 to 0.31 μB."]}, "run_times": {"this_property": ["Our DFT code, r²SCAN single point with density of states (8 atoms, 7×7×7 k-mesh, 13×13×13 k-mesh for the density of states, spin-polarised): 17 s on 16 vCPUs (AMD EPYC)."]}}